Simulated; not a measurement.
{"formula": "HfRh3Zn2", "space_group": "P-3m1", "property": "electric field gradients and quadrupole couplings", "method": {"name": "r²SCAN", "program": "dft", "known_error": "In our tests on 74 crystals, 83 quadrupole couplings of various elements lay typically 10% from the measured ones, and within 25% four times in five, though small ones can be far off."}, "notes": ["The gradients are for atoms at rest. Vzz is the tensor's principal value of largest size. A coupling is the size of eQVzz/h, for the isotope's tabulated quadrupole moment Q (Stone, IAEA, INDC(NDS)-0833, 2021). A site's number counts its element's sites in the structure's order.", "Spin–orbit coupling is left out, which can move the gradients at and beside Hf. In our tests it moved some heavy elements' by next to nothing, and Bi's in Bi₂Se₃ by over half."], "caution": "Some of these results are doubtful; see the notes after them.", "values": {"sites": {"Hf": {"Vzz_1e21_V_per_m2": 6.35, "asymmetry": 0.0, "isotope": "177Hf", "quadrupole_coupling_size_MHz": 517, "highest_NQR_line_MHz": 111}, "Rh1": {"Vzz_1e21_V_per_m2": 10.2, "asymmetry": 0.0}, "Rh2": {"Vzz_1e21_V_per_m2": -2.19, "asymmetry": 0.0}, "Zn": {"Vzz_1e21_V_per_m2": -0.27, "asymmetry": 0.0, "Vzz_axis": "along c (towards a neighbouring Rh)", "isotope": "67Zn", "quadrupole_coupling_size_MHz": 0.804, "highest_NQR_line_MHz": 0.241}}}, "structure": {"cell": {"a": 4.357, "c": 5.284}, "sites": [["Hf", "1a", 0, 0, 0], ["Rh", "1b", 0, 0, 0.5], ["Rh", "2d", "1/3", "2/3", 0.1804], ["Zn", "2d", "1/3", "2/3", 0.6691]], "relaxed_in": "r²SCAN", "starting_structure": "a calculated one from the Alexandria database"}, "ground_state": {"method": "r²SCAN", "program": "dft", "energy_above_hull_meV_per_atom": 4, "magnetic_order": "none"}, "notes_on_the_results": {"notes": ["At Zn, a coarser mesh of k-points changes the gradient by 14%.", "At Hf, Rh1 and Rh2, a coarser mesh of k-points may change the gradient by up to a quarter, or by 0.04 × 10²¹ V/m² where it is small."]}, "run_times": {"this_property": ["r²SCAN single point with electric field gradients (6 atoms, 5,808 k-points): 18 s on 16 vCPUs (AMD EPYC).", "r²SCAN single point with electric field gradients (6 atoms, 2,304 k-points): 28 s on 4 vCPUs (AMD EPYC).", "Together these used 6.7 vCPU-minutes."]}}